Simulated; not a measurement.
{"material": "amorphous Hf₈₀Si₁₅Al₅ oxide", "family": "amorphous high-κ oxides", "design": {"base": "Hf", "second": "Al", "second_percent": 5, "third": "Si", "third_percent": 15, "fourth": null, "fourth_percent": 0, "nitrogen": 0}, "nominal_atomic_percent": {"Al": 1.68, "Hf": 26.89, "O": 66.39, "Si": 5.04}, "method": "One cell of this glass, which learned potentials quenched from the melt and DFT then relaxed. One cell's values scatter about the glass's. Springs kept the hot anions from pairing. So fast a quench leaves more disorder than a real glass has, and the composition may really crystallise or unmix. VASP then calculated the cells in r²SCAN+rVV10 at one k-point, without spin. A cell counts as relaxed if no force is over 0.15 eV/Å. A learned potential proposes how the ions follow a strain or a field, and directions in which it slides are pinned. That can leave one cell's modulus a fifth too high. The moduli are Voigt's averages, an upper bound. Neighbours are counted within 1.32 times the cation's usual distance to its three nearest anions, and their means are over the cations. The mean bond length averages each kind of bond's median. The formation energy is from the elements' crystals and molecules, whose runs had their own cutoff and k-meshes, with no correction. The electrons' responses are plain r²SCAN's. The spectrum is of independent electrons on a finer mesh, with the empty bands raised by HSE06's shift. Tauc's line is fitted where α is 30,000 to 200,000 per cm, and no gap is given where it ends well below the cells' lowest transitions. The index is at 633 nm, from ε∞ in a finite field, with that spectrum's dispersion.", "check_against_measurements": {"summary": "Against measurements on dense films and bulk glasses of oxides and oxynitrides, this method's mean error, and its root-mean-square error in a change, were: density 1% low and 5% (45 cases); Young's modulus 18% low and 21% (29 cases); index 1% high and 3% (34 cases); dielectric constant κ 3% low and 37% (76 cases); Tauc gap 13% low and 23% (31 cases, and 1 with no value). Over amorphous materials of all sorts, they were 1% high and 2% for 50 bond lengths, and 1% high and 13% for 53 coordination numbers. No formation energy or thermal conductivity was compared.", "properties": {"density": {"bar": "met", "least_change_taken_as_resolved": "12%"}, "Young's modulus": {"bar": "missed, with an error in a change of 21% (23% among films), against a bar of 11% and 64% for predicting no change", "least_change_taken_as_resolved": "26%"}, "refractive index": {"bar": "missed, with an error in a change of 4.1% among films, against a bar of 3.5% and 19% for predicting no change", "least_change_taken_as_resolved": "7%"}, "dielectric constant κ": {"bar": "missed, with an error in a change of 37% (45% among films), against a bar of 15% and 90% for predicting no change", "least_change_taken_as_resolved": "57%"}, "Tauc gap": {"bar": "missed, with an error in a change of 23%, against a bar of 9% and 39% for predicting no change", "least_change_taken_as_resolved": "26%"}, "mean bond length": {"bar": "missed, with an error in a change of 2.7% among films, against a bar of 2% and 22% for predicting no change", "least_change_taken_as_resolved": "4%"}, "mean coordination number": {"bar": "missed, with an error in a change of 13% (15% among films), against a bar of 10% and 69% for predicting no change", "least_change_taken_as_resolved": "17%"}}}, "atoms_in_the_cell": {"Al": 2, "Hf": 27, "O": 67, "Si": 5}, "density_g_per_cm3": 8.155, "youngs_modulus_gpa": 138.362, "mean_coordination": 5.971, "mean_bond_length_angstrom": 2.04, "formation_energy_ev_per_atom": -3.571, "static_dielectric_constant": 15.084, "refractive_index": 1.995, "tauc_gap_ev": 5.72, "bulk_modulus_gpa": 126.78, "shear_modulus_gpa": 52.485, "electronic_dielectric_constant": 3.877, "hse06_gap_between_levels_at_gamma_ev": 5.496, "failures": [], "structure_from_the_learned_potential": {"cubic_cell_side_angstrom": 10.782, "positions_angstrom": {"Al": [[9.353, 1.208, 2.302], [6.243, 2.243, 2.185]], "Hf": [[3.696, 4.933, 8.181], [6.148, 4.965, 5.109], [2.051, 7.522, 3.326], [10.137, 9.882, 7.557], [9.367, 3.886, 6.241], [0.478, 7.068, 7.891], [5.126, 8.064, 5.769], [3.985, 2.004, 4.465], [4.063, 3.952, 1.021], [7.288, 0.583, 5.159], [6.929, 10.302, 8.185], [8.892, 4.371, 2.509], [6.248, 6.854, 2.582], [6.737, 2.698, 7.513], [2.303, 9.781, 5.766], [5.271, 10.116, 2.584], [9.459, 6.933, 4.966], [1.287, 5.248, 0.379], [3.389, 8.286, 0.548], [1.481, 1.934, 7.058], [5.358, 1.638, 10.155], [6.984, 6.517, 7.693], [1.991, 10.587, 2.253], [9.161, 6.331, 10.715], [9.925, 9.914, 10.753], [1.659, 1.491, 10.209], [9.459, 2.771, 9.929]], "O": [[5.173, 6.522, 4.256], [3.711, 10.215, 1.107], [6.875, 4.872, 3.157], [1.632, 8.709, 1.742], [1.253, 9.432, 4.028], [6.085, 0.865, 6.833], [2.13, 2.618, 4.006], [9.412, 8.123, 0.955], [5.723, 5.712, 9.209], [9.79, 8.154, 6.593], [5.939, 1.175, 3.717], [9.533, 8.928, 3.882], [8.697, 4.263, 0.188], [5.085, 10.52, 9.212], [6.334, 8.448, 7.539], [5.033, 5.749, 1.154], [9.162, 4.865, 4.446], [1.293, 8.937, 7.187], [3.114, 4.931, 10.161], [10.484, 2.979, 2.646], [0.128, 2.801, 5.996], [0.203, 10.756, 5.765], [8.473, 6.698, 8.912], [7.152, 1.494, 9.167], [8.337, 10.434, 6.679], [8.791, 3.158, 8.095], [10.642, 8.688, 9.19], [5.131, 3.141, 8.589], [2.443, 6.568, 1.411], [5.033, 3.357, 5.57], [5.958, 9.549, 4.718], [8.897, 10.232, 1.785], [0.613, 3.309, 10.292], [0.209, 1.185, 8.567], [2.954, 8.849, 9.484], [2.858, 0.979, 5.946], [3.957, 9.448, 7.053], [8.994, 0.561, 4.119], [10.368, 5.517, 1.519], [9.619, 1.262, 0.413], [2.492, 3.431, 7.688], [7.782, 2.51, 5.639], [1.778, 1.724, 1.556], [0.197, 6.122, 9.724], [7.35, 6.832, 5.646], [4.585, 3.006, 2.744], [2.277, 6.254, 7.798], [6.965, 8.825, 2.335], [3.223, 8.122, 4.952], [8.653, 10.117, 9.192], [8.019, 2.48, 2.376], [5.212, 7.912, 10.53], [1.042, 10.563, 0.202], [7.234, 4.64, 6.853], [0.534, 6.741, 4.164], [3.561, 0.082, 3.595], [4.999, 6.049, 6.76], [4.494, 8.173, 2.408], [0.162, 0.445, 2.933], [3.508, 2.311, 10.629], [8.385, 7.027, 3.021], [10.162, 5.706, 6.702], [7.228, 6.522, 0.621], [2.71, 0.569, 8.625], [2.112, 4.124, 1.925], [5.902, 3.176, 0.611], [5.958, 0.726, 1.203]], "Si": [[8.639, 8.66, 2.402], [5.794, 6.442, 10.632], [10.403, 10.36, 4.241], [3.634, 9.986, 8.587], [1.337, 2.87, 2.635]]}}, "structure_relaxed_by_dft": {"cubic_cell_side_angstrom": 10.741, "positions_angstrom": {"Al": [[9.331, 1.218, 2.308], [6.214, 2.263, 2.187]], "Hf": [[3.684, 4.895, 8.136], [6.137, 4.935, 5.072], [2.048, 7.466, 3.317], [10.095, 9.855, 7.544], [9.331, 3.864, 6.189], [0.472, 7.042, 7.845], [5.115, 8.011, 5.752], [3.989, 1.977, 4.471], [4.041, 3.956, 1.03], [7.252, 0.555, 5.142], [6.899, 10.259, 8.172], [8.844, 4.361, 2.476], [6.212, 6.835, 2.562], [6.697, 2.701, 7.46], [2.315, 9.741, 5.736], [5.253, 10.08, 2.567], [9.407, 6.91, 4.943], [1.276, 5.206, 0.358], [3.381, 8.228, 0.552], [1.457, 1.897, 7.032], [5.345, 1.652, 10.125], [6.969, 6.493, 7.661], [1.994, 10.54, 2.241], [9.14, 6.322, 10.666], [9.907, 9.884, 10.726], [1.644, 1.507, 10.179], [9.388, 2.732, 9.867]], "O": [[5.145, 6.479, 4.226], [3.707, 10.171, 1.093], [6.828, 4.842, 3.104], [1.629, 8.66, 1.73], [1.234, 9.382, 4.016], [6.056, 0.853, 6.805], [2.137, 2.602, 4.012], [9.386, 8.1, 0.962], [5.715, 5.692, 9.165], [9.751, 8.135, 6.559], [5.913, 1.172, 3.699], [9.491, 8.894, 3.88], [8.66, 4.247, 0.16], [5.049, 10.504, 9.178], [6.313, 8.416, 7.515], [5.001, 5.759, 1.131], [9.07, 4.855, 4.419], [1.29, 8.894, 7.156], [3.107, 4.93, 10.108], [10.437, 2.972, 2.66], [0.149, 2.806, 5.949], [0.23, 10.734, 5.762], [8.472, 6.692, 8.855], [7.144, 1.508, 9.134], [8.299, 10.384, 6.665], [8.757, 3.153, 8.033], [10.611, 8.665, 9.166], [5.104, 3.147, 8.562], [2.438, 6.514, 1.422], [5.025, 3.332, 5.6], [5.949, 9.512, 4.696], [8.863, 10.209, 1.79], [0.581, 3.309, 10.253], [0.157, 1.184, 8.552], [2.952, 8.773, 9.44], [2.876, 0.977, 5.942], [3.95, 9.402, 7.026], [8.975, 0.566, 4.127], [10.32, 5.496, 1.497], [9.621, 1.259, 0.425], [2.455, 3.373, 7.725], [7.736, 2.504, 5.595], [1.773, 1.719, 1.557], [0.219, 6.122, 9.681], [7.288, 6.825, 5.605], [4.568, 3.015, 2.758], [2.254, 6.194, 7.712], [6.931, 8.803, 2.313], [3.216, 8.081, 4.931], [8.608, 10.071, 9.181], [7.988, 2.469, 2.362], [5.236, 7.918, 10.491], [1.065, 10.521, 0.213], [7.221, 4.635, 6.809], [0.52, 6.689, 4.149], [3.548, 0.061, 3.608], [4.986, 6.023, 6.724], [4.464, 8.139, 2.408], [0.175, 0.451, 2.928], [3.493, 2.312, 10.594], [8.342, 7.002, 3.006], [10.104, 5.689, 6.662], [7.22, 6.496, 0.62], [2.649, 0.533, 8.584], [2.098, 4.103, 1.922], [5.879, 3.194, 0.615], [5.935, 0.746, 1.203]], "Si": [[8.604, 8.637, 2.397], [5.792, 6.434, 10.579], [10.382, 10.321, 4.236], [3.609, 9.936, 8.556], [1.331, 2.855, 2.649]]}}, "run_times": ["melt and quench on the learned potential PET-MAD-S 1.6 (with VASP's single points, to correct its pressure), 6 runs (101 to 102 atoms): 6,762 to 8,358 s each on 4 vCPUs (AMD EPYC).", "r²SCAN+rVV10 relaxation in VASP, 6 runs (101 to 102 atoms): 305 to 486 s each on 16 vCPUs (AMD EPYC, Intel Xeon).", "r²SCAN response to a field in VASP, 4 runs (101 atoms): 855 to 2,008 s each on 16 vCPUs (AMD EPYC, Intel Xeon).", "r²SCAN+rVV10 force constants in VASP, 4 runs (101 atoms): 581 to 911 s each on 16 vCPUs (AMD EPYC).", "r²SCAN+rVV10 elastic constants in VASP, 6 runs (101 to 102 atoms): 770 to 1,486 s each on 16 vCPUs (AMD EPYC, Intel Xeon).", "HSE06 levels in VASP, 4 runs (101 atoms): 172 to 290 s each on 16 vCPUs (AMD EPYC, Intel Xeon).", "r²SCAN optical spectrum in VASP, 4 runs (101 atoms): 489 to 1,071 s each on 16 vCPUs (AMD EPYC, Intel Xeon)."]}